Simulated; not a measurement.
{"formula": "HfTe3", "space_group": "P2_1/m", "property": "dilute substitutional solute", "of": {"solute": "Sn"}, "method": {"name": "r²SCAN+rVV10 supercell, relaxed in a fixed cell and corrected for its strain", "program": "dft", "known_error": "In pure non-magnetic metals, plain r²SCAN missed 22 measured heats of solution by 0.13 eV on average and up to 0.5, 32 changes of volume by 0.6 Å³ and up to 3.8, with transition metals' the worst, and 18 bindings with a vacancy by 0.07 eV and up to 0.2, and all three heats at saturation were 0.3 to 0.7 eV too high; no compound was checked."}, "notes": ["One atom of Sn took the place of one of Hf or Te in a supercell of 48 atoms that repeats every 11.0 Å, and the atoms were relaxed in the fixed cell. Each of four unlike sites was calculated.", "An element's sites are numbered in the order in which the structure lists them.", "The values leave out spin–orbit coupling."], "caution": "Some of these results are doubtful; see the notes after them.", "structure": {"cell": {"a": 5.891, "b": 3.918, "c": 10.19, "beta": 98.04}, "sites": [["Hf", "2e", 0.2103, 0.25, 0.3334], ["Te", "2e", 0.0718, 0.25, 0.8291], ["Te", "2e", 0.5927, 0.25, 0.8346], ["Te", "2e", 0.7367, 0.25, 0.4487]], "relaxed_in": "r²SCAN+rVV10", "starting_structure": "a calculated one from the Materials Project"}, "values": {"replaces": "Hf", "heat_of_solution_from_its_element_eV": 0.48, "chemical_potential_of_the_replaced_atom_for_that_heat_from_its_element_eV": -2.89, "heat_of_solution_at_saturation_eV": 1.03, "change_of_volume_Å3_per_solute_atom": 13.8}, "ground_state": {"method": "r²SCAN+rVV10", "program": "dft", "energy_above_hull_meV_per_atom": 13, "magnetic_order": "none"}, "notes_on_the_results": {"notes": ["Its heat of solution on Hf is 0.48 eV, counted from grey Sn (space group Fd-3m). That is for the growth of the host that favours the solute most, with a chemical potential, counted from the element at 0 K, of −2.89 eV for Hf, in equilibrium with solid HfTe₅ from the Materials Project and solid HfTe₂ from the Materials Project. The heat would be 0.77 eV on Te2, 1.08 eV on Te1 and 1.48 eV on Te3, in the growth that favours each. At saturation the heat on Hf is 1.03 eV, with chemical potentials, counted from the elements at 0 K, of −0.55 eV for Sn and −2.89 eV for Hf, in equilibrium with solid HfTe₅ from the Materials Project, solid HfTe₂ from the Materials Project and solid Sn₃Te₄ from Alexandria. That heat depends on how stable solid Sn₃Te₄ really is, for which only a predicted structure was used. The higher the heat at saturation, the less dissolves. r²SCAN+rVV10 puts grey tin about 0.1 eV too low beside the metal, which raises a heat that is counted from it.", "With the Sn on Hf, relaxing moves the nearest atoms: 8 Te by between 0.46 Å inwards and 0.47 Å outwards. The Sn ends 0.52 Å off the site, and as nearest neighbours has 5 Te at 2.84 to 2.93 Å. By the cell's stress and the host's bulk modulus, each atom of Sn would swell the crystal by 13.8 Å³, or 47% of a mean atom's volume. For the fixed cell's strain, 0.02 eV has been taken off its energy there. This state has no moments, and no run started with one on the solute.", "On Te2 the Sn would change the volume by +4.9 Å³, ends 1.39 Å off the site, and has 6 Te at 2.88 to 3.44 Å. On Te1 it would change the volume by +0.8 Å³, ends 0.92 Å off the site, and has 4 Te at 2.83 to 3.27 Å and 2 Hf at 3.14 Å. On Te3 it would change the volume by +1.4 Å³, ends 0.55 Å off the site, and has 4 Hf at 3.13 to 3.46 Å and 6 Te at 3.29 to 3.74 Å.", "No site between the atoms was calculated. Each cell was relaxed again after the Sn had been pushed 0.3 Å off its place, so that no symmetry could hold it. That lowered the cell's energy by 0.30 eV for the lone Sn on Hf, and the results above are for that form. A lower form may still have been missed. Zero-point motion and the entropy of vibrations are left out."]}, "run_times": {"this_property": ["Choice of a supercell: 2 s on 16 vCPUs (AMD EPYC).", "r²SCAN+rVV10 single point (8 atoms, 720 k-points): 20 s on 16 vCPUs (AMD EPYC).", "r²SCAN+rVV10 single point, 7 runs: from 19 s (8 atoms, 720 k-points) to 6.2 min (48 atoms, 120 k-points) on 16 vCPUs (AMD EPYC), summing to 20 min.", "r²SCAN+rVV10 relaxation in a fixed cell, 13 runs (48 atoms, 16 k-points): from 57 s (5 steps) to 3.0 min (12 steps) on 16 vCPUs (AMD EPYC), summing to 22 min.", "Together these used 11 vCPU-hours.", "Its runs, timed or not, include those on the perfect crystal, but not any shared ones behind its elements' energies and its competing phases."]}}